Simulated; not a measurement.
{"material": "TiFe", "space_group": "Pm-3m (221)", "method": "Plane-wave PAW DFT in our DFT code, on a perfect, fully ordered crystal, which may really be disordered, or stable only at another pressure or temperature. The main method, r²SCAN, relaxed it at 0 K within its space group, and searched its primitive cell for a lower electronic or magnetic state. Its Fermi surface is in r²SCAN, PBEsol, LAK (the meta-GGA of Lebeda, Aschebrock and Kümmel) and HSE06, all from that structure and any moments, with no further search. Spin–orbit coupling is left out unless it's named. The interpolated bands were cut into sheets at a row of energies, for a thermal mean at 295 K, and Chambers's formula was summed over the electrons' semiclassical orbits on them, without magnetic breakdown. Except in any section on phonons, the scattering isn't calculated. Every state is assumed to have either the same mean free path λ or the same relaxation time, whose size then cancels from the weak-field Hall coefficient.", "definitions": "The Hall tensor R is that of E = (R B) × J, and is negative for electrons. Its mean is a third of its trace. The Hall density is 1/|eR|, from that mean, and counts the carriers only for a single round pocket. ρλ is the resistivity times an equal path, and its mean is that of the mean conductivity. The Hall mobility is the size of the mean R over the mean resistivity, so in an anisotropic metal it mixes directions. It's left out where the anisotropy is extreme, or puts it above the mobility for every choice of axes. The ballistic conductance is per area of the named plane. x lies along a, y in the plane of a and b, and z at right angles to both.", "tests": "Our tests, as shares of a Hall tensor's largest component (or of 0.5e-10 m³/C, if that is more), for assumed scattering: in the main method, finer meshes and sheets moved about 4,000 metals' tensors at 0 K by a median 0.3%, about one in 100 by over 10%, and the worst by 56%. Our own sum over the triangles stands in for the orbits where the usual sheets failed, where ρλ differs over tenfold between directions, or where the tensors at 0 and 295 K lie very far apart. In PBEsol, VASP with BoltzTraP2 repeated 131 cells of up to 8 atoms within a median 2.5% for equal paths and 5% for equal times, though a tenth were over about 20% off, and the worst 73%. The finer settings moved the mean transverse magnetoresistance at 100 T nm by a median 0.3% of itself and up to 20%, where it's over 0.001%. HSE06's k-mesh is twice as coarse as the others', and neither it nor the phonons' meshes were tested.", "lab_check": "Our Hall coefficients missed their lab check, which was fixed beforehand for equal paths. In 15 nonmagnetic compounds at room temperature, two of them silicides and none an aluminide, the main method's differed from the measured ones by a median 59%, with one sign wrong, and 5 of 14 elements' signs were wrong too. For equal times the compounds' differed by 57%, with no sign wrong. With the phonons' own scattering they differed by 39%, with no sign wrong, in the 14 that gave a value. Most of the measurements are of films or were read off figures, and three doubtful ones were left out. Other studies of three of our worst misses, which we looked for only afterwards, differ from those used by up to tenfold and lie nearer to ours, so these figures may overstate our errors up to twofold.", "series": ["Crystals in Pm-3m with 1 Ti and 1 X in the primitive cell: Hall coefficients"], "doubts": ["Some of these results are doubtful; see the notes after them."], "with_the_phonons'_scattering": {"method": "The linearised Boltzmann equation was solved at 295 K, at each functional's own 0 K lattice and without spin–orbit coupling, with harmonic phonons and their couplings from density-functional perturbation theory. It leaves out thermal expansion, anharmonicity, defects and all other scattering. The mean free path is ρλ over the resistivity, averaged over three axes.", "by_method": {"r²SCAN": {"Hall_coefficient_1e-10_m3_C": 13.6, "resistivity_uohm_cm": 6.86, "mean_free_path_nm": 31.6, "Hall_mobility_cm2_V_s": 200.0, "cell_lengths_A": [2.938, 2.938, 2.938]}, "PBEsol": {"Hall_coefficient_1e-10_m3_C": 10.9, "resistivity_uohm_cm": 7.15, "mean_free_path_nm": 27.1, "Hall_mobility_cm2_V_s": 150.0, "cell_lengths_A": [2.916, 2.916, 2.916]}, "RPBE": {"Hall_coefficient_1e-10_m3_C": 13.9, "resistivity_uohm_cm": 7.95, "mean_free_path_nm": 28.0, "Hall_mobility_cm2_V_s": 170.0, "cell_lengths_A": [2.978, 2.978, 2.978]}}, "the_resistivity's_lab_check": "This method missed its lab check. At room temperature the main method differed from the measured phonon-limited resistivities of 10 compounds by a factor of 1.6 on average (7 too low). Studies of one compound can differ by 70%. It differed from 16 less certain values, most of which include defects' resistance, by a factor of 1.9 on average (15 too low)."}, "Hall_coefficient_at_295_K_for_assumed_scattering_1e-10_m3_C": {"r²SCAN": {"equal_mean_free_paths": 3.31, "equal_relaxation_times": 7.27}, "PBEsol": {"equal_mean_free_paths": 2.79, "equal_relaxation_times": 5.5}, "LAK": {"equal_mean_free_paths": 3.92, "equal_relaxation_times": 8.63}, "HSE06": {"equal_mean_free_paths": 4.41, "equal_relaxation_times": 10.7}}, "its_mean_for_equal_paths": {"sign": "All 4 methods with a value have it positive, though they share that assumption.", "range_across_methods_1e-10_m3_C": 1.62, "as_percent_of_their_mean_size": 45.0}, "from_that_mean": {"r²SCAN": {"sign": "as of holes", "Hall_density_1e22_per_cm3": 1.88, "Hall_density_per_atom": 0.239, "Hall_mobility_for_each_nm_of_path_cm2_V_s": 1.53}, "PBEsol": {"sign": "as of holes", "Hall_density_1e22_per_cm3": 2.24, "Hall_density_per_atom": 0.284, "Hall_mobility_for_each_nm_of_path_cm2_V_s": 1.37}, "LAK": {"sign": "as of holes", "Hall_density_1e22_per_cm3": 1.59, "Hall_density_per_atom": 0.202, "Hall_mobility_for_each_nm_of_path_cm2_V_s": 1.57}, "HSE06": {"sign": "as of holes", "Hall_density_1e22_per_cm3": 1.42, "Hall_density_per_atom": 0.179, "Hall_mobility_for_each_nm_of_path_cm2_V_s": 1.59}}, "by_band_in_r²SCAN_for_equal_paths": {"about": "The bands near the Fermi level, upwards in energy, but for those with next to no part. Two that a screw axis sticks together on a face of the zone count as one.", "bands": [{"percent_of_the_conductivity": 16.7, "part_of_the_mean_Hall_coefficient_1e-10_m3_C": 3.44}, {"percent_of_the_conductivity": 39.8, "part_of_the_mean_Hall_coefficient_1e-10_m3_C": 4.91}, {"percent_of_the_conductivity": 43.5, "part_of_the_mean_Hall_coefficient_1e-10_m3_C": -5.03}]}, "magnetoresistance": {"about": "The rise of the resistivity in a field, in % and to no finer than 0.001, for equal paths. It depends only on the field times the path. A mean is over fields and currents along x, y and z. These values have no lab check.", "transverse_mean": {"r²SCAN": {"100 T nm": 0.61, "1000 T nm": 40.0}, "PBEsol": {"100 T nm": 0.91, "1000 T nm": 38.0}, "LAK": {"100 T nm": 0.57, "1000 T nm": 43.0}, "HSE06": {"100 T nm": 0.55, "1000 T nm": 47.0}}, "longitudinal_mean": {"r²SCAN": {"100 T nm": 0.038, "1000 T nm": 0.76}, "PBEsol": {"100 T nm": 0.048, "1000 T nm": 0.95}, "LAK": {"100 T nm": 0.032, "1000 T nm": 0.57}, "HSE06": {"100 T nm": 0.023, "1000 T nm": 0.38}}}, "Fermi_surface": {"r²SCAN": {"rho_lambda_1e-16_ohm_m2": 21.7, "mean_speed_1e5_m_s": 6.07, "ballistic_conductance_1e15_S_m2": {"(001)": 0.348, "(110)": 0.343, "(111)": 0.344}}, "PBEsol": {"rho_lambda_1e-16_ohm_m2": 20.4, "mean_speed_1e5_m_s": 5.62, "ballistic_conductance_1e15_S_m2": {"(001)": 0.372, "(110)": 0.366, "(111)": 0.364}}, "LAK": {"rho_lambda_1e-16_ohm_m2": 24.9, "mean_speed_1e5_m_s": 6.0, "ballistic_conductance_1e15_S_m2": {"(001)": 0.302, "(110)": 0.299, "(111)": 0.301}}, "HSE06": {"rho_lambda_1e-16_ohm_m2": 27.7, "mean_speed_1e5_m_s": 6.65, "ballistic_conductance_1e15_S_m2": {"(001)": 0.27, "(110)": 0.269, "(111)": 0.271}}}, "at_0_K": {"Hall_coefficient_1e-10_m3_C": {"r²SCAN": {"equal_mean_free_paths": 3.32, "equal_relaxation_times": 7.31}}, "largest_change_of_a_component_with_finer_meshes_and_sheets_in_r²SCAN": {"equal_mean_free_paths": {"1e-10_m3_C": 0.002, "percent_of_the_largest_component": 0.1}, "equal_relaxation_times": {"1e-10_m3_C": 0.011, "percent_of_the_largest_component": 0.1}}}, "second_code": {"method": "VASP 6.6.1's PBEsol bands on the same structure, interpolated by BoltzTraP2 and summed at 295 K by our own code. That interpolation converges slowly where bands cross, so its values on a coarser mesh are given too.", "Hall_coefficient_1e-10_m3_C_from_5984_distinct_k_points": {"equal_mean_free_paths": 2.78, "equal_relaxation_times": 5.47}, "Hall_coefficient_1e-10_m3_C_from_2600_distinct_k_points": {"equal_mean_free_paths": 2.81, "equal_relaxation_times": 5.58}, "largest_difference_from_dft's_PBEsol_as_percent_of_its_largest_component": {"equal_mean_free_paths": 0.2, "equal_relaxation_times": 0.6}}, "copper_calculated_likewise": {"Hall_coefficient_at_295_K_1e-10_m3_C": {"with_the_phonons'_scattering": {"r²SCAN": -0.399, "PBEsol": -0.389, "RPBE": -0.477}, "equal_mean_free_paths": {"r²SCAN": -0.357, "PBEsol": -0.358, "LAK": -0.35, "HSE06": -0.375}, "equal_relaxation_times": {"r²SCAN": -0.452, "PBEsol": -0.453, "LAK": -0.444, "HSE06": -0.472}}, "transverse_magnetoresistance_at_100_T_nm_percent": {"r²SCAN": 0.027, "PBEsol": 0.027, "LAK": 0.027, "HSE06": 0.028}}, "structure_in_r²SCAN": {"conventional_cell": {"lengths_A": [2.9376, 2.9376, 2.9376], "angles_deg": [90.0, 90.0, 90.0]}, "primitive_vectors_A": [[2.9376, 0.0, 0.0], [0.0, 2.9376, 0.0], [0.0, 0.0, 2.9376]], "fractional_sites": [["Ti", 0.0, 0.0, 0.0], ["Fe", 0.5, 0.5, 0.5]]}, "notes_on_the_results": {"doubts": ["In r²SCAN its bands' parts of the mean Hall coefficient for equal paths nearly cancel, so unequal scattering could change even its sign."]}, "run_times": ["r²SCAN relaxation of the crystal, with a search for lower electronic states, in our DFT code (2 atoms): 48 s on 32 vCPUs (Intel Xeon).", "r²SCAN Fermi sheets at 295 K, with their orbits in a magnetic field, in our DFT code (2 atoms): 18 s on 16 vCPUs (AMD EPYC).", "r²SCAN Fermi sheets at 0 K, with their orbits in a magnetic field, in our DFT code, 2 runs (2 atoms): 6 to 15 s each on 16 vCPUs (AMD EPYC, Intel Xeon).", "PBEsol Fermi sheets at 295 K, with their orbits in a magnetic field, in our DFT code (2 atoms): 20 s on 16 vCPUs (AMD EPYC).", "LAK Fermi sheets at 295 K, with their orbits in a magnetic field, in our DFT code (2 atoms): 12 s on 16 vCPUs (AMD EPYC).", "HSE06 Fermi sheets at 295 K, with their orbits in a magnetic field, in our DFT code (2 atoms): 15 s on 16 vCPUs (AMD EPYC).", "r²SCAN phonons and their Hall coefficient, in our DFT code (2 atoms): 263 s on 32 vCPUs (Intel Xeon).", "PBEsol relaxation of the crystal, with a search for lower electronic states, in our DFT code (2 atoms): 37 s on 32 vCPUs (AMD EPYC).", "PBEsol phonons and their Hall coefficient, in our DFT code (2 atoms): 76 s on 32 vCPUs (AMD EPYC).", "RPBE relaxation of the crystal, with a search for lower electronic states, in our DFT code (2 atoms): 18 s on 32 vCPUs (Intel Xeon).", "RPBE phonons and their Hall coefficient, in our DFT code (2 atoms): 288 s on 32 vCPUs (Intel Xeon)."]}